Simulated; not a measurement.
{"formula": "LuGaF6", "space_group": "Fm-3m", "property": "spin–orbit splittings at the band edges", "method": {"name": "r²SCAN with spin–orbit coupling", "program": "dft", "known_error": "In our tests on 11 semiconductors with no atom heavier than tellurium, r²SCAN's split-off energies were typically 5% under the measured ones (in Carrier and Wei, arXiv:cond-mat/0403409), while its gaps are usually too narrow, and its spin splittings have had only one test against measurement (Sakano et al., arXiv:1205.3005)."}, "notes": ["The bands, and so the gap, were made self-consistent with spin–orbit coupling, with no atom moved.", "The crystal has an inversion, which with time reversal keeps every level twofold, so no band's spins are split.", "r²SCAN puts lutetium's filled 4f level too high, so it may form the valence top here or mix into it, where a real crystal's doesn't.", "The remaining notes are on the crystal's structure and ground state.", "The gap of a halide in r²SCAN is typically 25 to 35% too narrow, by our tests."], "values": {"r²SCAN_gap_without_the_coupling_eV": 6.71, "r²SCAN_gap_with_the_coupling_eV": 6.1, "valence_top_at": "L", "conduction_bottom_at": "Γ", "valence_spin_splitting_meV": 0, "valence_spin_splitting_coefficient_α_eV_Å": 0, "conduction_spin_splitting_meV": 0, "conduction_spin_splitting_coefficient_α_eV_Å": 0}, "structure": {"cell": {"a": 8.024}, "sites": [["Lu", "4a", 0, 0, 0], ["Ga", "4b", 0.5, 0.5, 0.5], ["F", "24e", 0.2651, 0, 0]], "relaxed_in": "r²SCAN", "starting_structure": "a calculated one from the Alexandria database"}, "ground_state": {"method": "r²SCAN", "program": "dft", "energy_above_hull_meV_per_atom": 32, "magnetic_order": "none"}, "notes_on_the_results": {"notes": ["Without the coupling, neither edge is a threefold level that lies clear of the other bands, so no split-off energy is given."]}, "run_times": {"this_property": ["r²SCAN+SOC single point with band energies (8 atoms, 4×4×4 k-mesh, with a search for the band edges over many further k-points): 5 s on 16 vCPUs (Intel Xeon)."]}}